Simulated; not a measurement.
{"formula": "GdCu2", "space_group": "Imma", "property": "altermagnetism and spin splitting", "method": {"name": "r²SCAN", "program": "dft", "known_error": "Its classing of a given order agreed with a second analysis for all 137 antiferromagnets in our tests, so it is as sure as the calculated order and structure."}, "notes": ["The remaining notes are on the crystal's structure and ground state.", "r²SCAN can choose the wrong magnetic order in a metal."], "caution": "The crystal's structure or ground state is in some doubt; see the notes after the results.", "values": {"is_altermagnet": false, "largest_spin_moment_within_a_sphere_μB": 7.12}, "structure": {"cell": {"a": 4.282, "b": 6.887, "c": 7.292}, "sites": [["Gd", "4e", 0, 0.25, 0.0432], ["Cu", "8h", 0, 0.0536, 0.665]], "relaxed_in": "r²SCAN", "starting_structure": "a calculated one from the Materials Project"}, "ground_state": {"method": "r²SCAN", "program": "dft", "energy_above_hull_meV_per_atom": 0, "magnetic_order": "antiferromagnetic"}, "notes_on_the_results": {"notes": ["In the calculated order, spins are opposed in all of the Gd–Gd pairs at 3.50 Å and in half at 3.70 Å. The real crystal's pattern can be another.", "It isn't an altermagnet, since a translation takes one spin's atoms to the other's, which makes the two spins' bands the same at every k-point. None of the orders that were searched is one.", "The remaining notes are on the crystal's structure and ground state.", "Learned potentials relaxed some other structures of this formula and put them higher, and DFT didn't calculate them, so one may still be lower."]}}